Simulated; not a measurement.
{"formula": "Cu3RhF8", "space_group": "P1", "property": "Bader charges", "method": {"name": "r²SCAN+U (U = 3 eV on Cu), with Bader's analysis of the density", "program": "our DFT code", "known_error": "In our tests on over 100 crystals, our DFT code's and VASP's mean charges of an element differed by 0.01 e in the median, and by about 0.3 e at most, in perchlorates, where our DFT code's match a calculation with all the electrons."}, "notes": ["Sites are numbered by element in the order of the structure's list, and are given only where an element's atoms differ by 0.05 e or more.", "A Bader charge is not an oxidation state: in a salt it's usually smaller, and in an alloy it also counts how the atoms share the space.", "Our own script averages the atoms' charges, and gives any maximum of the density on a bond between two like atoms of a non-metal or metalloid to those atoms.", "The remaining notes are on the crystal's structure and ground state.", "In our tests on five chlorides and bromides, the gap in r²SCAN with a U was up to 1.5 eV too narrow. We have tested no fluoride, whose gap may be several eV too narrow.", "r²SCAN+U can choose the wrong magnetic order, or give one to a crystal that really has none.", "Where Cu is beyond divalent, the gap and the moments can be false: r²SCAN with a U gave both to LaCuO₃, whose films are paramagnetic metals (Wang et al., arXiv:2504.07369, 2025).", "With a U, an order of the d orbitals can distort a crystal far more than it really does."], "caution": "The crystal's structure or ground state is in some doubt; see the notes after the results.", "structure": {"cell": {"a": 5.378, "b": 5.406, "c": 6.172, "alpha": 86.31, "beta": 86.83, "gamma": 63.1}, "sites": [["Cu", "1a", 0, 0, 0], ["Cu", "1a", 0.0042, 0.4781, 0.4815], ["Cu", "1a", 0.498, 0.4991, 0.2412], ["Rh", "1a", 0.4817, 0.5055, 0.7512], ["F", "1a", 0.0739, 0.7312, 0.7706], ["F", "1a", 0.0993, 0.7131, 0.2464], ["F", "1a", 0.4284, 0.2747, 0.5378], ["F", "1a", 0.4641, 0.2811, 0.0102], ["F", "1a", 0.4958, 0.7595, 0.9584], ["F", "1a", 0.5453, 0.7011, 0.4831], ["F", "1a", 0.8901, 0.2807, 0.2208], ["F", "1a", 0.8966, 0.281, 0.7465]], "relaxed_in": "r²SCAN+U (U = 3 eV on Cu)", "starting_structure": "a calculated one from the Alexandria database"}, "values": {"mean_charges_e": {"Cu": 1.24, "Rh": 1.65, "F": -0.67}, "charges_of_unlike_sites_e": {"Cu1": 1.26, "Cu2": 1.04, "Cu3": 1.41, "F1": -0.65, "F2": -0.71, "F3": -0.66, "F4": -0.64, "F5": -0.66, "F6": -0.66, "F7": -0.72, "F8": -0.66}, "mean_basin_volumes_Å3": {"Cu": 10.9, "Rh": 11.9, "F": 14.1}}, "ground_state": {"method": "r²SCAN+U", "program": "our DFT code", "energy_above_hull_meV_per_atom": 131, "magnetic_order": "ferromagnetic", "kind_of_order_is_decided_in_this_method": false}, "notes_on_the_results": {"notes": ["The remaining notes are on the crystal's structure and ground state.", "The crystal's relaxation began in space group C222 with 12 atoms in the primitive cell, and didn't keep that symmetry.", "The magnetic order is undecided, since the lowest states are too close to rank with confidence."]}, "run_times": {"this_property": ["Our DFT code, r²SCAN+U single point with Bader charges (48 atoms, 144 k-points, spin-polarised): 10 min on 32 vCPUs (AMD EPYC)."]}}